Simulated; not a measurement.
{"formula": "InSbO4", "space_group": "Cmmm", "property": "band gap under pressure", "method": {"name": "r²SCAN, from cells of slightly less and more volume with the shape and atoms relaxed, at 0 K", "program": "dft", "known_error": "In our tests of r²SCAN on nine mostly stiff crystals without moments, the gap's dE/d ln V was on average 1.0 eV from the measured one and its dE/dP 7 meV per GPa, though a soft crystal's error per GPa can be many times that."}, "notes": ["The slopes leave out spin–orbit coupling, which can change them.", "The remaining notes are on the crystal's structure and ground state.", "The gap of an oxide of Zn, Cd, In or tetravalent Sn in r²SCAN is often half the real one."], "values": {"gap_slope_with_pressure_meV_per_GPa": 48.2, "gap_slope_with_log_volume_eV": -8.55, "least_direct_gap_slope_with_log_volume_eV": -8.55, "hydrostatic_bulk_modulus_GPa": 177}, "structure": {"cell": {"a": 6.657, "b": 6.964, "c": 3.187}, "sites": [["In", "2a", 0, 0, 0], ["Sb", "2c", 0.5, 0, 0.5], ["O", "4h", 0.2083, 0, 0.5], ["O", "4i", 0, 0.3173, 0]], "relaxed_in": "r²SCAN", "starting_structure": "a calculated one from the Open Quantum Materials Database"}, "ground_state": {"method": "r²SCAN", "program": "dft", "energy_above_hull_meV_per_atom": 24, "band_gap_eV": 1.42, "band_gap_with_spin_orbit_eV": 1.42, "magnetic_order": "none"}, "notes_on_the_results": {"notes": ["With 2% less and more volume (steps of 0.02 in ln V), and the shape and atoms relaxed, the pressure changes by +3.77 and −3.33 GPa, which is a bulk modulus of 177 GPa. Each 1% of volume changes a by 0.29%, b by 0.55% and c by 0.16%.", "The r²SCAN gap changes by +176 meV when squeezed and by −167 meV when stretched, so dE/d ln V is −8.55 eV and dE/dP is 48.2 meV per GPa.", "The gap stays direct, so the least direct gap has nearly the same slope.", "The remaining notes are on the crystal's structure and ground state.", "The crystal lies 24 meV per atom above another structure of this formula, one from Alexandria in space group P2_1/c."]}, "run_times": {"this_property": ["r²SCAN relaxation in a fixed cell, 6 runs (6 atoms, 512 k-points): from 10 s (1 step) to 14 s (3 steps) on 4 vCPUs, summing to 73 s.", "r²SCAN single point with band energies, 3 runs (6 atoms, 128 k-points, bands at 68 k-points): 5 to 7 s each on 4 vCPUs (AMD EPYC), summing to 18 s.", "Together these used 6.1 vCPU-minutes."]}}